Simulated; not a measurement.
{"formula": "Mg2Tl", "space_group": "P-62m", "property": "phonon-limited electrical resistivity", "method": {"name": "Harmonic phonons and their coupling to the electrons by linear response in r²SCAN, without spin–orbit coupling, and then the Boltzmann equation, whose result our own script scales to the converged plasma energy", "program": "dft", "known_error": "In our tests it gave 0.35 to 1.6 times the measured resistivities of 37 compounds, and typically 0.85 times."}, "notes": ["The mesh of phonons stands for a supercell 15 Å wide. The electrons' smearing of 0.4 eV, with which the phonons were calculated, can hide a weak charge-density wave. For the sums over the Fermi surface, the phonons and their coupling were interpolated onto a much denser mesh.", "The resistivity that is given without an axis is the inverse of the conductivity's mean over directions, the mean free path is a mean too, and the plasma energy a root mean square.", "The mean free path isn't scaled to the converged plasma energy, and its convergence with the mesh for the Fermi surface wasn't checked. With an eighth of the points on the mesh for the Fermi surface, the resistivity comes out within 1%, and the wire's differs by under 1%. The full mesh's density of states is within 3% of the converged one. The phonons' own mesh wasn't refined.", "Spin–orbit coupling is left out, which may matter with Tl.", "In our tests on 20 superconductors, λ in r²SCAN was typically 1.5 times the value inferred from experiment."], "values": {"resistivity_300K_microohm_cm": 22, "resistivity_by_axis_300K_microohm_cm": {"a": 37, "c": 12}, "resistivity_rise_300K_percent_per_K": 0.35, "resistivity_77K_microohm_cm": 4.6, "resistivity_of_8nm_wire_along_best_of_three_axes_300K_microohm_cm": 19, "current_weighted_mean_free_path_300K_nm": 7.5, "drude_lifetime_300K_fs": 8.0, "electronic_thermal_conductivity_by_wiedemann_franz_300K_W_per_m_K": 33, "plasma_energy_eV": 5.2, "plasma_energy_by_axis_eV": {"a": 4.1, "c": 7.0}, "root_mean_square_fermi_speed_1e6_m_per_s": 0.84, "states_of_both_spins_at_fermi_level_per_eV_per_atom": 0.34, "electron_phonon_coupling_lambda": 0.53, "transport_electron_phonon_coupling": 0.53, "phonon_energy_below_which_half_of_the_transport_coupling_lies_meV": 6.7, "phonon_energy_below_which_half_of_the_resistivity_at_77K_lies_meV": 5.9}, "structure": {"cell": {"a": 8.116, "c": 3.633}, "sites": [["Mg", "3f", 0.3762, 0, 0], ["Mg", "3g", 0.7171, 0, 0.5], ["Tl", "1a", 0, 0, 0], ["Tl", "2d", "1/3", "2/3", 0.5]], "relaxed_in": "r²SCAN", "starting_structure": "a calculated one from the Materials Project"}, "ground_state": {"method": "r²SCAN", "program": "dft", "energy_above_hull_meV_per_atom": 0, "magnetic_order": "none"}, "notes_on_the_results": {"notes": ["In μΩ cm, the resistivity is 1207 times the transport coupling, λ_tr, over the square of the plasma energy in eV, times 0.98 for how fully 300 K excites the phonons, and times 0.98 for the rest: the current favours the states that scatter least, and the bands change within kT of the Fermi level. The rise with temperature and the value at 77 K are by Ziman's formula, which at 77 K lay 10 to 80% above the full Boltzmann equation in our tests.", "The wire is a square one along c, the best of three directions at right angles, whose walls scatter every electron diffusely. Wires in other directions may differ: in our two tests on cubic metals, they gave up to 7% more in NiAl, and about twice as much in ReO₃."]}, "run_times": {"this_property": ["r²SCAN single point, 2 runs (9 atoms): 8 s (63 k-points) and 20 s (504 k-points) on 4 vCPUs (AMD EPYC).", "r²SCAN relaxation (9 atoms, 250 k-points, 4 steps): 21 s on 4 vCPUs (AMD EPYC).", "r²SCAN DFPT electron–phonon coupling with its ground state, Boltzmann resistivity and Eliashberg equations (9 atoms, 128 k-points, 16-point q-mesh, 3,456-point fine k- and q-mesh): 5.7 min on 60 vCPUs (AMD EPYC).", "Together these used 5.7 vCPU-hours."]}}